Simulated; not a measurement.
{"formula": "Lu3Ni8Al", "space_group": "P6_3/mmc", "property": "electric field gradients and quadrupole couplings", "method": {"name": "r²SCAN", "program": "our DFT code", "known_error": "In our tests on 74 crystals, 83 quadrupole couplings of various elements lay typically 10% from the measured ones, and within 25% four times in five, though small ones can be far off."}, "notes": ["The gradients are for atoms at rest. Vzz is the tensor's principal value of largest size. A coupling is the size of eQVzz/h, for the isotope's tabulated quadrupole moment Q (Stone, IAEA, INDC(NDS)-0833, 2021). A site's number counts its element's sites in the structure's order.", "Spin–orbit coupling is left out, which can move the gradients at and beside Lu. In our tests it moved some heavy elements' by next to nothing, and Bi's in Bi₂Se₃ by over half."], "caution": "Some of these results are doubtful; see the notes after them.", "values": {"sites": {"Lu1": {"Vzz_1e21_V_per_m2": 12.5, "asymmetry": 0.0, "isotope": "175Lu", "quadrupole_coupling_size_MHz": 1052, "highest_NQR_line_MHz": 225}, "Lu2": {"Vzz_1e21_V_per_m2": 1.17, "asymmetry": 0.0, "isotope": "175Lu", "quadrupole_coupling_size_MHz": 98.8, "highest_NQR_line_MHz": 21.2}, "Ni1": {"Vzz_1e21_V_per_m2": -0.77, "asymmetry": 0.0, "isotope": "61Ni", "quadrupole_coupling_size_MHz": 3.01, "highest_NQR_line_MHz": 1.51}, "Ni2": {"Vzz_1e21_V_per_m2": 0.23, "asymmetry": 0.0, "isotope": "61Ni", "quadrupole_coupling_size_MHz": 0.9, "highest_NQR_line_MHz": 0.45}, "Ni3": {"Vzz_1e21_V_per_m2": -3.91, "asymmetry": 0.29, "isotope": "61Ni", "quadrupole_coupling_size_MHz": 15.3, "highest_NQR_line_MHz": 7.76}, "Al": {"Vzz_1e21_V_per_m2": -2.89, "asymmetry": 0.0, "Vzz_axis": "along c", "isotope": "27Al", "quadrupole_coupling_size_MHz": 10.2, "highest_NQR_line_MHz": 3.07}}}, "structure": {"cell": {"a": 4.952, "c": 15.711}, "sites": [["Lu", "2c", "1/3", "2/3", 0.25], ["Lu", "4f", "1/3", "2/3", 0.0413], ["Ni", "2a", 0, 0, 0], ["Ni", "2b", 0, 0, 0.25], ["Ni", "12k", 0.1656, 0.3312, 0.6258], ["Al", "2d", "1/3", "2/3", 0.75]], "relaxed_in": "r²SCAN", "starting_structure": "a calculated one from the Materials Project"}, "ground_state": {"method": "r²SCAN", "program": "our DFT code", "energy_above_hull_meV_per_atom": 13, "magnetic_order": "none"}, "notes_on_the_results": {"notes": ["By Löwdin's projections, Al's p orbital along the axis of Vzz holds 0.94 electrons, and the two across it 0.85 each on average. These counts move charge from anions to cations, so they compare only between sites with like neighbours, and to about 0.03 electron. In our tests an imbalance of under 0.2 electron followed the gradient poorly.", "The gradient at Ni1, Ni2 and Ni3 is less sure than the known error says. In our repeats of gradients over 0.3 × 10²¹ V/m² that passed our other checks, our DFT code's and VASP's sizes differed by over a quarter at 17 of 48 sites of Ni and 12 of 44 of Ir, against 4% of all others.", "At Lu1, Lu2, Ni1, Ni2 and Ni3, a coarser mesh of k-points may change the gradient by up to a quarter, or by 0.04 × 10²¹ V/m² where it is small.", "The remaining notes are on the crystal's structure and ground state.", "Learned potentials relaxed some other structures of this formula and put them higher, and DFT didn't calculate them, so one may still be lower."]}, "run_times": {"this_property": ["Our DFT code, r²SCAN single point with electric field gradients, 2 runs (24 atoms): 33 s (400 k-points) and 42 s (676 k-points) on 16 vCPUs (AMD EPYC).", "Our DFT code, r²SCAN single point (24 atoms, 400 k-points): 49 s on 16 vCPUs (AMD EPYC).", "Together these used 33 vCPU-minutes."]}}